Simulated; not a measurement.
{"material": "ZrO2 with Al on 3.12% of the cation sites and H on 1.56% of the anion sites, stress-free", "series": ["ZrO2 with 1 Al on cation sites and 1 X on anion sites, in a cell of 32 formula units, stress-free: the element X changes", "Fluorite oxides with 1 Al on cation sites and 1 H on anion sites, in a cell of 32 formula units, stress-free: the host changes", "ZrO2 with 1 X on cation sites and 1 H on anion sites, in a cell of 32 formula units, stress-free: the element X changes", "ZrO2 with n Al on cation sites and n H on anion sites, in a cell of 32 formula units, stress-free: the number n changes"], "method": "Plane-wave PAW DFT in our DFT code, with static nuclei, in a neutral periodic cell of 32 formula units, Zr31AlO63H. Structures were searched with the learned potential PET-MAD, which also proposed the steps, and relaxed on r²SCAN+rVV10's forces at the k-point (¼, ¼, ¼). Values in r²SCAN, PBEsol and LDA are each relaxed again in that functional, on its own lattice, and HSE06's are single points on the r²SCAN+rVV10 structures. Energies, gaps and charges are taken on four k-points that include Γ, after a search for lower electronic states, which also tries spin in the main method, and in the others if the gap is narrow. A gap is between the last filled and the first empty level there, a defect's included. The smooth cutoff is centred at 570 eV, or 510 eV in HSE06. The cell's edges are free and its angles held. The polar phase's long axis is a, its polar and spacer layers alternate along b, and its polar axis is c. Space groups are those of the pure oxides. The starting state was tested for a plateau by relaxing its atoms further, towards 0.001 eV/Å, and then its cell if they moved, and any fall of over 0.5 meV per formula unit was kept. The reversed states and any minimum on a route weren't tested so. The cations are in one fixed quasi-random arrangement. Coordinations are Hoppe's effective ones, with their weighted bond lengths. The dopants' and vacancies' sites aren't searched again in the reversed state, so it can differ in energy. Uniform reversal is a climbing elastic band on which the rows of anions along c are held in step, as is the ions' net shift along a and b. The atoms are otherwise free. A barrier is its top over the starting state. That top wasn't tested for a second unstable direction, so a lower way may lie beside it. The polarisation is half the charge that a reversal moves along c, by Berry phases. Those phases, and the images' and the reversed state's energies, are at (¼, ¼, ¼). The steepest slope is the field along c at which the band's own path would run downhill throughout. Nothing is relaxed in a field, so it only estimates the intrinsic coercive field. Real films switch by nuclei and moving walls, at lower fields. The free path holds no atoms, and its barrier depends on the cell's size. It was searched with PET-MAD, on which its way between the saddles rests. The other methods have only the saddle that is highest in the main one.", "known_errors": ["The checks against measurements give mean differences, for r²SCAN+rVV10 unless another method is named. Our marks were set beforehand. A value's is in brackets, and changes between compositions or stresses have to be within 50% of their size, with 80% going the right way.", "The polarisation by the tetragonal route, against spontaneous ones inferred from Y-doped HfO2 films: 12% off on 3 values (mark 20%). This met our marks.", "That polarisation, against √3 times the remanent one of (111) HfO2 films with Ce, Y or Zr: 2.1 times as large on 5 values (mark 20%); the changes are 46% off; 2 of 2 go the right way. This missed our marks. A remanent value counts only the part of a film that is polar and switches.", "The steepest slope of a uniform reversal's energy against its polarisation, on the route where it's least, against the coercive fields along c of (111) HfO2 films with Ce, Y or Zr: 7.7 times as large on 5 values (mark 50%). This missed our marks. Films switch by nuclei and moving walls.", "Barriers have no measured values. Other dopants weren't checked, nor the effects of vacancies or strain.", "VASP's r²SCAN+rVV10 differs by 4% on 22 barriers (of 74 meV per formula unit on average).", "In undoped crystals, on 24 barriers (of 106 meV per formula unit on average), the differences from the RPA are 5% for r²SCAN+rVV10, 7% for r²SCAN, 5% for PBEsol, 9% for LDA and 12% for HSE06.", "The free path is searched twice, the second time harder, and the lower sound one is kept. ", "Our DFT code warns that the Berry phases' mesh is coarse, but 2×2×4 k-points changed 15 polarisations by 0.3% at most.", "Another quasi-random arrangement of the dopants changed 48 uniform barriers by 11% on average, and 37 meV per formula unit at most."], "starting_state": {"r²SCAN+rVV10": {"a_b_c_A": [5.268, 5.047, 5.064], "volume_per_cation_site_A3": 33.66, "by_element": {"Al": {"coordination": 5.8, "bond_A": 1.955, "bader_charge_e": 2.6}, "Zr": {"coordination": 6.7, "bond_A": 2.141, "bader_charge_e": 2.69}, "O": {"coordination": 3.4, "bond_A": 2.134, "bader_charge_e": -1.35}, "H": {"coordination": 2.9, "bond_A": 2.063, "bader_charge_e": -0.6}}, "mean_anion_shifts_from_fluorite_A": {"tetragonal_along_a": 0.368, "polar_along_c": 0.274, "antipolar_along_c": 0.282}}, "gap_eV": {"r²SCAN+rVV10": 4.21, "HSE06": 5.31}}, "uniform_reversal": {"by the tetragonal structure": {"motion": "The threefold oxygens go back through their fluorite sites, and the same layers end polar.", "barrier_meV_per_formula_unit": {"r²SCAN+rVV10": 37.3, "r²SCAN": 34.9, "PBEsol": 37.6, "HSE06": 34.3}, "polarisation_uC_per_cm2": {"r²SCAN+rVV10": 51.0, "r²SCAN": 48.8, "PBEsol": 52.0, "LDA": 54.3}, "steepest_slope_as_a_field_there_and_back_MV_per_cm": {"r²SCAN+rVV10": [9.7, 7.2], "r²SCAN": [9.0, 6.4], "PBEsol": [9.6, 7.4], "LDA": [9.9, 8.4]}, "reversed_state's_energy_meV_per_formula_unit": {"r²SCAN+rVV10": 14.8, "r²SCAN": 14.0, "PBEsol": 13.7, "LDA": 14.6}, "r²SCAN+rVV10": {"tetragonal_minimum": "yes", "anions'_mean_travel_against_the_cations_A": 0.545, "effective_charge_of_an_anion_over_that_travel_e": -1.96, "images": {"charge_switched_uC_per_cm2": [0.0, 6.9, 13.4, 19.8, 25.6, 37.3, 50.0, 62.6, 71.6, 78.3, 87.5, 94.9, 102.0], "energy_meV_per_formula_unit": [0.0, 6.5, 19.4, 29.1, 32.0, 23.5, 14.6, 23.0, 34.2, 37.4, 31.1, 20.1, 14.8], "largest_force_left_eV_per_A": 0.04}}, "top": {"r²SCAN+rVV10": {"a_b_c_A": [5.249, 5.075, 5.083], "volume_per_cation_site_A3": 33.85, "by_element": {"Al": {"coordination": 4.0, "bond_A": 1.842, "bader_charge_e": 2.58}, "Zr": {"coordination": 6.3, "bond_A": 2.133, "bader_charge_e": 2.69}, "O": {"coordination": 3.1, "bond_A": 2.121, "bader_charge_e": -1.35}, "H": {"coordination": 2.9, "bond_A": 2.114, "bader_charge_e": -0.62}}, "mean_anion_shifts_from_fluorite_A": {"tetragonal_along_a": 0.325, "polar_along_c": -0.139, "antipolar_along_c": -0.114}}, "gap_eV": {"r²SCAN+rVV10": 4.42, "HSE06": 5.54}}}, "with the layers changing roles": {"motion": "The spacer layers turn polar as the polar ones turn into spacers. Halfway is the Pbcn structure, or the tetragonal one where the antipolar shift vanishes.", "barrier_meV_per_formula_unit": {"r²SCAN+rVV10": 40.6, "r²SCAN": 38.6, "PBEsol": 39.7, "LDA": 38.5, "HSE06": 38.2}, "polarisation_uC_per_cm2": {"r²SCAN+rVV10": 50.3, "r²SCAN": 48.1, "PBEsol": 51.3, "LDA": 53.6}, "steepest_slope_as_a_field_there_and_back_MV_per_cm": {"r²SCAN+rVV10": [9.9, 7.4], "r²SCAN": [9.8, 7.0], "PBEsol": [10.1, 7.8], "LDA": [9.8, 7.9]}, "reversed_state's_energy_meV_per_formula_unit": {"r²SCAN+rVV10": 16.8, "r²SCAN": 15.8, "PBEsol": 15.0, "LDA": 16.0}, "antipolar_shift_near_halfway_A": {"r²SCAN+rVV10": 0.03, "r²SCAN": 0.01, "PBEsol": 0.01, "LDA": 0.01}, "r²SCAN+rVV10": {"anions'_mean_travel_against_the_cations_A": 0.54, "effective_charge_of_an_anion_over_that_travel_e": -1.96, "images": {"charge_switched_uC_per_cm2": [0.0, 4.6, 9.9, 15.3, 20.9, 26.8, 37.1, 58.8, 76.2, 74.4, 77.3, 83.7, 89.7, 95.1, 100.6], "energy_meV_per_formula_unit": [0.0, 2.9, 11.6, 22.7, 31.6, 34.7, 28.5, 25.4, 40.6, 40.2, 40.6, 36.5, 28.2, 20.2, 16.8], "largest_force_left_eV_per_A": 0.07}}, "top": {"r²SCAN+rVV10": {"a_b_c_A": [5.247, 5.074, 5.082], "volume_per_cation_site_A3": 33.82, "by_element": {"Al": {"coordination": 4.9, "bond_A": 1.923, "bader_charge_e": 2.6}, "Zr": {"coordination": 6.3, "bond_A": 2.132, "bader_charge_e": 2.69}, "O": {"coordination": 3.2, "bond_A": 2.124, "bader_charge_e": -1.35}, "H": {"coordination": 2.6, "bond_A": 2.083, "bader_charge_e": -0.62}}, "mean_anion_shifts_from_fluorite_A": {"tetragonal_along_a": 0.323, "polar_along_c": -0.133, "antipolar_along_c": 0.116}}, "gap_eV": {"r²SCAN+rVV10": 4.45, "HSE06": 5.57}}}, "across the cation planes": {"motion": "The threefold oxygens go on through a plane of cations, by the Pbcm structure. That moves charge the opposite way to the other two routes.", "barrier_meV_per_formula_unit": {"r²SCAN+rVV10": 129.4, "r²SCAN": 143.2, "PBEsol": 131.6, "LDA": 125.3, "HSE06": 162.8}, "polarisation_uC_per_cm2": {"r²SCAN+rVV10": 69.6, "r²SCAN": 71.3, "PBEsol": 69.1, "LDA": 68.6}, "steepest_slope_as_a_field_there_and_back_MV_per_cm": {"r²SCAN+rVV10": [13.6, 12.0], "r²SCAN": [14.6, 13.2], "PBEsol": [14.2, 12.1], "LDA": [14.1, 11.9]}, "reversed_state's_energy_meV_per_formula_unit": {"r²SCAN+rVV10": 17.0, "r²SCAN": 15.1, "PBEsol": 15.8, "LDA": 17.4}, "r²SCAN+rVV10": {"anions'_mean_travel_against_the_cations_A": 0.721, "effective_charge_of_an_anion_over_that_travel_e": -2.03, "images": {"charge_switched_uC_per_cm2": [0.0, 8.8, 19.7, 33.8, 50.9, 69.8, 90.9, 108.1, 121.0, 131.1, 139.1], "energy_meV_per_formula_unit": [0.0, 8.2, 33.7, 73.9, 113.5, 129.4, 111.0, 76.7, 48.7, 24.1, 17.0], "largest_force_left_eV_per_A": 0.04}}, "top": {"r²SCAN+rVV10": {"a_b_c_A": [5.289, 4.998, 4.957], "volume_per_cation_site_A3": 32.76, "by_element": {"Al": {"coordination": 4.9, "bond_A": 1.906, "bader_charge_e": 2.59}, "Zr": {"coordination": 6.2, "bond_A": 2.129, "bader_charge_e": 2.67}, "O": {"coordination": 3.1, "bond_A": 2.108, "bader_charge_e": -1.35}, "H": {"coordination": 3.2, "bond_A": 2.133, "bader_charge_e": -0.59}}, "mean_anion_shifts_from_fluorite_A": {"tetragonal_along_a": 0.382, "polar_along_c": 0.621, "antipolar_along_c": 0.627}}, "gap_eV": {"r²SCAN+rVV10": 4.37, "HSE06": 5.44}}}}, "easiest_uniform_route": {"r²SCAN+rVV10": "by the tetragonal structure", "r²SCAN": "by the tetragonal structure", "PBEsol": "by the tetragonal structure", "HSE06": "by the tetragonal structure"}, "lowest_free_path_found": {"search": "PET-MAD relaxed 14 paths, towards 3 reversed states. The one that was kept, by its r²SCAN+rVV10 top, began as the route by the tetragonal structure, taken as a moving front. It has 2 high summits in PET-MAD, of which r²SCAN+rVV10 refined 1.", "barrier_meV_per_formula_unit": {"r²SCAN+rVV10": 33.5, "r²SCAN": 31.4, "PBEsol": 33.4, "LDA": 31.4, "HSE06": 30.8}, "r²SCAN+rVV10": {"barrier_eV_per_cell": 1.07, "barrier_over_the_lowest_uniform_one": 0.9, "rows_of_oxygen_at_the_top": {"under a fifth of the way": 0, "on their way": 5, "over four fifths of the way": 3}}, "top": {"r²SCAN+rVV10": {"a_b_c_A": [5.242, 5.075, 5.085], "volume_per_cation_site_A3": 33.82, "by_element": {"Al": {"coordination": 4.1, "bond_A": 1.84, "bader_charge_e": 2.59}, "Zr": {"coordination": 6.4, "bond_A": 2.135, "bader_charge_e": 2.69}, "O": {"coordination": 3.1, "bond_A": 2.122, "bader_charge_e": -1.35}, "H": {"coordination": 2.8, "bond_A": 2.106, "bader_charge_e": -0.61}}, "mean_anion_shifts_from_fluorite_A": {"tetragonal_along_a": 0.323, "polar_along_c": -0.141, "antipolar_along_c": -0.11}}, "gap_eV": {"r²SCAN+rVV10": 4.42, "HSE06": 5.54}}}, "changes": {"from": "ZrO2, stress-free", "the barrier to uniform reversal by the tetragonal structure, in meV per formula unit": {"r²SCAN+rVV10": -4.9, "r²SCAN": -5.9, "PBEsol": -3.9, "LDA": -2.0, "HSE06": -6.8, "methods_agree_on_the_sign": "too close to tell"}, "the barrier to uniform reversal with the layers changing roles, in meV per formula unit": "Not compared, as the two cases' bands pass by different structures halfway.", "the barrier to uniform reversal across the cation planes, in meV per formula unit": {"r²SCAN+rVV10": 0.3, "r²SCAN": 0.8, "PBEsol": -3.2, "LDA": -5.4, "HSE06": -1.0, "methods_agree_on_the_sign": "too close to tell"}, "the barrier on the lowest free path found, in meV per formula unit": {"r²SCAN+rVV10": -8.7, "r²SCAN": -9.4, "PBEsol": -8.2, "LDA": -6.9, "HSE06": -10.1, "methods_agree_on_the_sign": "yes", "note": "The two paths differ in kind, as only one has its rows in step at its top."}, "the polarisation that reverses by the tetragonal structure, in μC/cm²": {"r²SCAN+rVV10": -2.7, "r²SCAN": -2.9, "PBEsol": -2.5, "LDA": -2.1, "methods_agree_on_the_sign": "yes"}, "the polarisation that reverses across the cation planes, in μC/cm²": {"r²SCAN+rVV10": 3.1, "r²SCAN": 3.5, "PBEsol": 2.9, "LDA": 2.5, "methods_agree_on_the_sign": "yes"}}, "r²SCAN+rVV10_structure_at_the_top_by_the_tetragonal_structure": {"cell_A": [[10.497, 0.0, 0.0], [0.0, 10.15, 0.0], [0.0, 0.0, 10.167]], "fractional_positions": {"Al": "0.9971 0.9999 0.0207", "Zr": "0.9907 0.0062 0.5284; 0.0041 0.2440 0.2678; 0.0126 0.2444 0.7789; 0.9933 0.5027 0.0250; 0.9919 0.5071 0.5252; 0.0031 0.7581 0.2638; 0.0049 0.7529 0.7800; 0.2571 0.0072 0.2782; 0.2592 0.0032 0.7776; 0.2432 0.2468 0.0300; 0.2386 0.2479 0.5267; 0.2521 0.5067 0.2770; 0.2568 0.5061 0.7775; 0.2422 0.7519 0.0261; 0.2372 0.7472 0.5250; 0.4925 0.0035 0.0304; 0.4908 0.0043 0.5287; 0.5087 0.2468 0.2799; 0.5094 0.2441 0.7798; 0.4892 0.5030 0.0307; 0.4886 0.5030 0.5282; 0.5064 0.7452 0.2802; 0.5084 0.7424 0.7798; 0.7598 0.9967 0.2744; 0.7548 0.9984 0.7762; 0.7437 0.2440 0.0282; 0.7408 0.2456 0.5267; 0.7613 0.5013 0.2807; 0.7576 0.5028 0.7768; 0.7401 0.7393 0.0317; 0.7402 0.7434 0.5286", "O": "0.1536 0.1336 0.1645; 0.1013 0.1196 0.4050; 0.1443 0.1185 0.6566; 0.0935 0.1105 0.9147; 0.0898 0.3683 0.1287; 0.1619 0.3610 0.3768; 0.0821 0.3593 0.6279; 0.1646 0.3561 0.8751; 0.1436 0.6281 0.1500; 0.1004 0.6210 0.3973; 0.1429 0.6181 0.6503; 0.1028 0.6147 0.8990; 0.0826 0.8763 0.1143; 0.1624 0.8603 0.3713; 0.0816 0.8601 0.6243; 0.1695 0.8507 0.8654; 0.3993 0.1368 0.1489; 0.3541 0.1367 0.4004; 0.3946 0.1360 0.6504; 0.3545 0.1338 0.9006; 0.3355 0.3946 0.1279; 0.4129 0.3930 0.3761; 0.3310 0.3946 0.6257; 0.4153 0.3908 0.8770; 0.3937 0.6381 0.1490; 0.3520 0.6354 0.3991; 0.3930 0.6366 0.6495; 0.3548 0.6345 0.9003; 0.3350 0.8956 0.1269; 0.4145 0.8922 0.3773; 0.3316 0.8945 0.6243; 0.4172 0.8908 0.8782; 0.6493 0.1129 0.1502; 0.6037 0.1159 0.4010; 0.6451 0.1155 0.6501; 0.6093 0.1099 0.9003; 0.5871 0.3536 0.1226; 0.6627 0.3592 0.3781; 0.5817 0.3569 0.6264; 0.6679 0.3524 0.8739; 0.6430 0.6094 0.1510; 0.6032 0.6157 0.4014; 0.6429 0.6143 0.6507; 0.6048 0.6093 0.8996; 0.5861 0.8566 0.1270; 0.6636 0.8588 0.3791; 0.5845 0.8599 0.6305; 0.6694 0.8506 0.8763; 0.9043 0.1172 0.1225; 0.8528 0.1379 0.3907; 0.8930 0.1342 0.6544; 0.8409 0.3746 0.1388; 0.9157 0.3918 0.3780; 0.8319 0.3933 0.6254; 0.9102 0.3811 0.8844; 0.8941 0.6218 0.1501; 0.8523 0.6365 0.3992; 0.8939 0.6356 0.6506; 0.8561 0.6363 0.8984; 0.8386 0.8663 0.1434; 0.9152 0.8950 0.3794; 0.8348 0.8890 0.6291; 0.9189 0.9127 0.8836", "H": "0.8413 0.1436 0.8840"}}, "run_times": ["tighter r²SCAN+rVV10 relaxations of the phases in our DFT code, 4 runs (96 atoms): 42 to 72 s each on 8 vCPUs (AMD EPYC 9755).", "one route's r²SCAN+rVV10 relaxations and elastic bands in our DFT code, with starts and steps from PET-MAD, 3 runs (96 atoms): 738 to 1,755 s each on 8 vCPUs (AMD EPYC 9755).", "a search for paths with PET-MAD, and its r²SCAN+rVV10 saddles in our DFT code, 2 runs (96 atoms): 1,076 to 2,042 s each on 16 vCPUs (AMD EPYC 9755, Intel Xeon 6975P-C).", "r²SCAN+rVV10 single points in our DFT code, with a search for lower electronic states and Bader charges (96 atoms): 1,554 s on 8 vCPUs (AMD EPYC 9755).", "the phases, bands and saddle relaxed again in r²SCAN, in our DFT code, with steps from PET-MAD (96 atoms): 2,235 s on 8 vCPUs (AMD EPYC 9755).", "tighter r²SCAN relaxations of the phases in our DFT code (96 atoms): 193 s on 8 vCPUs (AMD EPYC 9755).", "r²SCAN single points in our DFT code, with a search for lower electronic states (96 atoms): 594 s on 8 vCPUs (AMD EPYC 9755).", "the phases, bands and saddle relaxed again in PBEsol, in our DFT code, with steps from PET-MAD (96 atoms): 1,418 s on 8 vCPUs (AMD EPYC 9755).", "tighter PBEsol relaxations of the phases in our DFT code (96 atoms): 140 s on 8 vCPUs (AMD EPYC 9755).", "PBEsol single points in our DFT code, with a search for lower electronic states (96 atoms): 134 s on 8 vCPUs (AMD EPYC 9755).", "the phases, bands and saddle relaxed again in LDA, in our DFT code, with steps from PET-MAD (96 atoms): 1,450 s on 8 vCPUs (AMD EPYC 9755).", "tighter LDA relaxations of the phases in our DFT code (96 atoms): 127 s on 8 vCPUs (AMD EPYC 9755).", "LDA single points in our DFT code, with a search for lower electronic states (96 atoms): 128 s on 8 vCPUs (AMD EPYC 9755).", "HSE06 single points in our DFT code, with a search for lower electronic states (96 atoms): 56 s on one H100.", "r²SCAN+rVV10 single points in our DFT code, with a search for lower electronic states and Berry phases (96 atoms): 2,265 s on 8 vCPUs (Intel Xeon 6975P-C).", "r²SCAN single points in our DFT code, with a search for lower electronic states and Berry phases (96 atoms): 1,993 s on 8 vCPUs (AMD EPYC 9755).", "PBEsol single points in our DFT code, with a search for lower electronic states and Berry phases (96 atoms): 493 s on 8 vCPUs (AMD EPYC 9755).", "LDA single points in our DFT code, with a search for lower electronic states and Berry phases (96 atoms): 428 s on 8 vCPUs (AMD EPYC 9755)."]}